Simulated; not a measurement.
{"formula": "CaCuP2O7", "space_group": "P2_1/c", "property": "the electronic and static permittivities, Born charges and optical vibrations at Γ", "method": {"name": "the dielectric response, starting from the crystal as relaxed in HSE06+D3", "program": "our DFT code", "run_in": "HSE06+D3", "as_run": ["Our DFT code calculated the response to a field and the vibrations at Γ by perturbation theory in HSE06+D3, for the relaxed crystal, in its magnetic order. The force constants come from a coarser k-mesh than usual, on which soft polar vibrations come out too soft."], "by_quantity": ["birefringence: HSE06+D3, of the electrons alone, at long wavelengths; in size", "refractive index: HSE06+D3, of the electrons alone, at long wavelengths"], "in_general": "Perturbation theory gives the electronic permittivity and, except in most magnets, the Born charges. Where it can't take the ground state's functional, another stands in. Harmonic vibrations give the ions' part. Against measurements, r²SCAN's electronic permittivity was typically 5% off (HSE06's 2%), at worst 31% high or 66% low, and the top frequency 3%. Across 120 crystals, r²SCAN's static permittivity was typically 4% off below 20, and 21% above. Our DFT code gives the electrons' response and force constants. A repeat uses VASP. Our own scripts take slopes where runs give only forces or Berry phases, impose symmetry and sum rules, find the modes, and apply Gonze and Lee's formulas."}, "notes": ["Our DFT code calculated the response to a field and the vibrations at Γ by perturbation theory in HSE06+D3, for the relaxed crystal, in its magnetic order. The force constants come from a coarser k-mesh than usual, on which soft polar vibrations come out too soft."], "structure": {"cell": {"a": 5.182, "b": 8.003, "c": 13.161, "beta": 111.87}, "sites": [["Ca", "4e", 0.0106, 0.1794, 0.2232], ["Cu", "4e", 0.3139, 0.6396, 0.6108], ["P", "4e", 0.3274, 0.2015, 0.0151], ["P", "4e", 0.4086, 0.0272, 0.663], ["O", "4e", 0.1162, 0.1826, 0.9013], ["O", "4e", 0.1743, 0.0422, 0.7041], ["O", "4e", 0.2519, 0.103, 0.0999], ["O", "4e", 0.3074, 0.1054, 0.5436], ["O", "4e", 0.3327, 0.6237, 0.7667], ["O", "4e", 0.3708, 0.6657, 0.4706], ["O", "4e", 0.4969, 0.6498, 0.1536]], "relaxed_in": "HSE06+D3", "starting_structure": "a measured one from the Crystallography Open Database"}, "values": {"electronic_permittivity": 2.85, "static_permittivity": 7.5, "refractive_index": 1.687, "birefringence": 0.058, "lowest_optical_vibration_at_Γ_in_cm⁻¹": 80, "highest_vibration_at_Γ_without_the_longitudinal_shift_in_cm⁻¹": 1233, "highest_vibration_at_Γ_with_the_longitudinal_shift_in_cm⁻¹": 1244}, "notes_on_the_results": {"notes": ["Electronic permittivity ε∞, with the ions held: 2.91 along b, and from 2.72 to 2.90 in the plane of a and c, with a mean of 2.85. Well below the gap and above the vibrations, the mean gives a refractive index of 1.687, and the birefringence is 0.058.", "Born charges in e, as means over directions, with their range over an element's sites: Ca +2.55, Cu +2.14, P +3.60 to +3.63, O −1.78 to −1.65.", "Static permittivity, with the ions free and the cell held: 7.67 along b, and from 6.96 to 7.77 in the plane of a and c, with a mean of 7.47. Of the 4.62 that the ions add to the mean, 0.89 comes from the vibration at 187 cm⁻¹ (kinetic energy 58% Ca and 30% O). The lowest vibration that adds 0.1 or more is at 118 cm⁻¹ (44% Ca, 41% O and 11% Cu), and adds 0.22. The polar vibrations' mean frequency, weighted by what each adds and taken over inverse squares, is 216 cm⁻¹.", "Optical vibrations at Γ, without the longitudinal shift, run from 80 to 1233 cm⁻¹, and number 129. The lowest one's kinetic energy is 38% O, 24% Cu, 19% Ca and 18% P, and the highest one's 57% O and 43% P. With the field that a long polar wave brings, the highest frequency in any direction is 1244 cm⁻¹."]}, "run_times": {"this_calculation": ["Our DFT code, HSE06+D3 DFPT Γ-point phonons with their ground state (44 atoms, 8 k-points, spin-polarised): 4.8 h on 32 vCPUs (AMD EPYC).", "Our DFT code, HSE06 single point (44 atoms, 12 k-points, spin-polarised): 93 s on 16 vCPUs (Intel Xeon).", "Our DFT code, HSE06 DFPT permittivity and Born charges with their ground state (44 atoms, 12 k-points, spin-polarised): 43 min on 32 vCPUs (AMD EPYC).", "Together these used 177 vCPU-hours."]}}